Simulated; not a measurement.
{"formula": "BaNiC2", "space_group": "Amm2", "property": "orbital make-up of the electronic states", "method": {"name": "r²SCAN, with Löwdin's projections of the states", "program": "our DFT code", "known_error": "In our tests on 61 crystals, our DFT code and VASP agreed within 0.05 eV on a centre and 1 point on a share nine times in ten, but another choice of orbitals often changes a share by 10 to 60% of itself, and typically moves a centre by 0.1 eV, or by 0.3 for an early metal's d and 0.7 for a metal's p."}, "notes": ["Our DFT code projects the states on free atoms' orbitals, made orthogonal by Löwdin's method, and our own script averages over energy, so counts and shares are approximate.", "A shell's centre is the mean energy of the middle 80% of its filled states, over all its element's atoms, and its marks are the means around their 10% and 90% points. Its count includes its share of the bonds, so a formally empty shell has one too.", "Energies are from the valence-band top, and states are counted down to −12 eV, or −17 for Ba 5p and C 2p. A shell may have gaps between its marks, so its centre is a mean and needn't be a level. Weight in a distant band can pull a mark far out, and the centre too.", "The shares of the highest filled and the lowest empty state are means over any states that are degenerate with them. Those within 0.3 eV can differ, since a flatter band nearby can outweigh that state.", "The rest of the states lies in shells that aren't named, such as most elements' outer s, or in no orbital, as between the atoms. Most metals' empty p shells aren't projected on, so their neighbours' counts and shares take in part of that weight.", "The empty d shell of Ba is projected on for the shares, and not for the counts.", "The d shell of Ba is wide enough to take in part of the neighbours' states, so its weight in the filled states can be too high.", "These states are calculated without spin–orbit coupling, which would split Ba 5p.", "The remaining notes are on the crystal's structure and ground state.", "In an intermetallic compound, boride, carbide or silicide of a transition metal, the gap in r²SCAN can be too wide as well as too narrow."], "caution": "The crystal's structure or ground state is in some doubt; see the notes after the results.", "structure": {"cell": {"a": 4.395, "b": 4.628, "c": 6.192}, "sites": [["Ba", "2a", 0, 0, 0], ["Ni", "2b", 0.5, 0, 0.3761], ["C", "4e", 0.5, 0.1431, 0.6822]], "relaxed_in": "r²SCAN", "starting_structure": "a calculated one from the Alexandria database"}, "values": {"filled_shells": {"Ba 5p": {"electrons_per_atom": 6.0, "centre_eV": -13.38, "lower_mark_eV": -14.1, "upper_mark_eV": -11.9}, "Ni 3d": {"electrons_per_atom": 8.8, "centre_eV": -1.71, "lower_mark_eV": -3.7, "upper_mark_eV": -0.8}, "C 2p": {"electrons_per_atom": 3.4, "centre_eV": -4.6, "lower_mark_eV": -10.6, "upper_mark_eV": -1.4}}, "shares_within_0.3_eV_of_the_valence_band_top_percent": {"Ni 3d": 64, "C 2p": 23, "Ba 5d": 6, "the rest": 7}, "shares_within_0.3_eV_of_the_conduction_band_bottom_percent": {"Ba 5d": 51, "C 2p": 21, "Ni 3d": 12, "the rest": 15}, "shares_of_the_highest_filled_state_percent": {"Ni 3d": 65, "C 2p": 25, "Ba 5d": 1, "the rest": 10}, "shares_of_the_lowest_empty_state_percent": {"Ba 5d": 51, "C 2p": 20, "Ni 3d": 12, "the rest": 18}}, "ground_state": {"method": "r²SCAN", "program": "our DFT code", "energy_above_hull_meV_per_atom": 51, "magnetic_order": "none"}, "notes_on_the_results": {"notes": ["The highest energy at which Ba 5p holds most of the states is −12.66 eV, and the next band begins 4.60 eV above that.", "The remaining notes are on the crystal's structure and ground state.", "Another structure of this formula, one from our own calculations in space group P4/nmm, lies 22 meV per atom below the crystal."]}, "run_times": {"this_property": ["Our DFT code, r²SCAN single point with density of states, 2 runs (4 atoms, 448 k-points, 2,925-point k-mesh for the density of states): 31 to 34 s each on 4 vCPUs (AMD EPYC).", "Of these, the runs added for the analysis of the shells (methods run: r²SCAN) used 2.1 vCPU-minutes.", "Of these, the runs added for the analysis of the band edges (methods run: r²SCAN) used 2.3 vCPU-minutes.", "A calculation may also rest on runs that weren't added for it."]}}